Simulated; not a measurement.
{"formula": "AlVO4", "space_group": "P-1", "property": "band gap under pressure", "method": {"name": "r²SCAN, from cells of slightly less and more volume with the shape and atoms relaxed, at 0 K", "program": "dft", "known_error": "In our tests of r²SCAN on nine mostly stiff crystals without moments, the gap's dE/d ln V was on average 1.0 eV from the measured one and its dE/dP 7 meV per GPa, though a soft crystal's error per GPa can be many times that."}, "notes": ["The remaining notes are on the crystal's structure and ground state.", "In our tests on thirteen oxides of pentavalent V, the gap in r²SCAN was from 13% narrower than the measured one to 30% wider, and more often wider."], "caution": "Some of these results are doubtful; see the notes after them.", "values": {"gap_slope_with_pressure_meV_per_GPa": null, "gap_slope_with_log_volume_eV": null, "least_direct_gap_slope_with_log_volume_eV": -2.4, "hydrostatic_bulk_modulus_GPa": 119}, "structure": {"cell": {"a": 6.523, "b": 7.744, "c": 9.119, "alpha": 96.2, "beta": 107.21, "gamma": 101.43}, "sites": [["Al", "2i", 0.0372, 0.1926, 0.4924], ["Al", "2i", 0.251, 0.8004, 0.0918], ["Al", "2i", 0.4609, 0.383, 0.7102], ["V", "2i", 0.0029, 0.4963, 0.7553], ["V", "2i", 0.196, 0.1003, 0.8439], ["V", "2i", 0.4832, 0.1997, 0.3751], ["O", "2i", 0.0425, 0.2006, 0.9255], ["O", "2i", 0.0493, 0.0233, 0.6427], ["O", "2i", 0.0493, 0.349, 0.3521], ["O", "2i", 0.1553, 0.3685, 0.6741], ["O", "2i", 0.1594, 0.5977, 0.9319], ["O", "2i", 0.2486, 0.6354, 0.2365], ["O", "2i", 0.2528, 0.7971, 0.5326], ["O", "2i", 0.2578, 0.9351, 0.9343], ["O", "2i", 0.3546, 0.2267, 0.5239], ["O", "2i", 0.3583, 0.0093, 0.2461], ["O", "2i", 0.4563, 0.2428, 0.8612], ["O", "2i", 0.4778, 0.3818, 0.2851]], "relaxed_in": "r²SCAN", "starting_structure": "a calculated one from the Materials Project"}, "ground_state": {"method": "r²SCAN", "program": "dft", "energy_above_hull_meV_per_atom": 0, "band_gap_eV": 3.49, "magnetic_order": "none"}, "notes_on_the_results": {"notes": ["With 2% less and more volume (steps of 0.02 in ln V), and the shape and atoms relaxed, the pressure changes by +2.40 and −2.37 GPa, which is a bulk modulus of 119 GPa. Each 1% of volume changes a by 0.31%, b by 0.29% and c by 0.46%, and the angles too.", "The r²SCAN gap changes by +42 meV when squeezed and by −53 meV when stretched. Those make no single slope, as the bottom of the conduction bands moves to another k-point when squeezed. The squeezed side alone gives a dE/d ln V of −2.10 eV and the stretched side −2.64, and neither counts as a result.", "The least direct gap changes by +45 meV when squeezed and by −51 meV when stretched, so its dE/d ln V is −2.40 eV and its dE/dP is 20.2 meV per GPa."]}, "run_times": {"this_property": ["r²SCAN relaxation in a fixed cell, 9 runs (36 atoms, 96 k-points): from 96 s (3 steps) to 4.8 min (6 steps) on 16 vCPUs, summing to 26 min.", "r²SCAN single point with band energies, 3 runs (36 atoms, 24 k-points): from 14 s (bands at 79 k-points) to 18 s (bands at 80 k-points) on 16 vCPUs (AMD EPYC), summing to 48 s.", "Together these used 7.2 vCPU-hours."]}}